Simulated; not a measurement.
{"fragment": "BHN(CH3)2", "formula": "BC2H7N", "face": "Mo(110)", "about": "Part of a network of reactions for the thermal atomic layer deposition of Mo on itself. The slab was cut from the crystal at rev-vdW-DF2's lattice (a = 3.149 Å), and is 6.7 Å thick, with its lowest 50% of atoms held. In rev-vdW-DF2's tests of this slab with Cl, CO and an adatom, a finer k-mesh than the energies' moved an energy of adsorption by up to 0.03 eV (1.5%), a wider cell (where the site was the same) by 0.02 eV (0.8%), and more held layers by 0.02 eV (0.9%), where the percentages are of those energies' mean size. ", "method": "Plane-wave PAW DFT. rev-vdW-DF2 made the structures and vibrations, from starts that learned potentials proposed, and r²SCAN+rVV10, optB88-vdW and RPBE are single points on those structures. optB88-vdW is close kin to rev-vdW-DF2, so their agreement shows little, and RPBE has no dispersion, so it binds large fragments too weakly. A star marks what is adsorbed. Each fragment is alone in its cell on a clean face, where a film that grows is crowded and rough. Energies are electronic, with no zero-point energy unless they say so. The slab is Mo64, with its lowest 32 atoms held, in a cell of 1.12 nm² by 25 Å, with a dipole correction. Its k-mesh is 2×2 shifted for structures and 3×3 for energies, which are extrapolated from a Gaussian smearing of 0.2 eV. Each energy had a search for lower electronic states. rev-vdW-DF2's also tested for a magnet, and the other methods have spin only where it found one. Free molecules and solids were relaxed in rev-vdW-DF2 too, in cells and meshes of their own, and each method has one cutoff for them and the slab. Atoms count as bonded within 1.22 times the sum of their covalent radii plus 0.1 Å, and hollows of different stacking aren't told apart. Wavenumbers are with the slab held still, so by the reduced mass the stretch of a bond to one of its atoms is too low, by up to about half where that atom is much the lighter.", "search": "The learned potential PET-MAD relaxed 112 starts, which were made by docking it at random sites. It then tried 64 changes to the lowest. Another learned potential relaxed 144 more starts. DFT relaxed 3 of the proposed structures.", "known_errors": ["Against 9 binding energies of H, O and small molecules on Ru, Rh and Ir, derived from measurements, the mean absolute error was 0.33 eV (29% of the mean size) in rev-vdW-DF2, 0.49 (43%) in r²SCAN+rVV10, 0.33 (29%) in optB88-vdW and 0.29 (25%) in RPBE. In rev-vdW-DF2, all of them were too strong. RPBE's error is mostly that of NH₃ and two alkanes, which it binds too weakly or not at all. In rev-vdW-DF2, 7 differences between them of over 0.2 eV (0.61 on average) were 25% off, and 100% had the right sign. So rev-vdW-DF2 missed our pass mark (0.2 eV and 25%, with differences under 50% off and 85% right in sign). Trends between faces are barely tested. No measured case had a halogen, a precursor or a large ligand, or was on Mo or a compound.", "A random 75 early fragments were searched again, about three times as hard and from another seed. In rev-vdW-DF2 that found a state over 0.1 eV lower (3% of a mean formation energy) in 6 of them, by at most 0.8 eV. The larger ones among them had had about 50 to 65 starts on PET-MAD, where later ones have 112."], "first_starts_that_became_something_else_on_PET-MAD": {"BN(CH3)2* + H*": 1}, "formation_energy_eV": {"reaction": "BH3(g) + NH3(g) + 2 CH4(g) → BHN(CH3)2* + 3.5 H2(g)", "rev-vdW-DF2": -1.57, "r²SCAN+rVV10": -1.51, "optB88-vdW": -1.47, "RPBE": -0.11, "range": "1.46 eV, 125% of their mean size (0.10 eV without RPBE)", "signs": "agree"}, "in_rev-vdW-DF2": {"bonded": "B to 3 Mo; H to 1 Mo; N to 1 Mo", "bonds_to_the_slab_Å": {"B1–Mo(s)": [2.15, 2.25, 2.55], "H2–Mo(s)": [1.94], "N3–Mo(s)": [2.36]}, "own_bonds_Å": {"B1–H2": 1.3, "B1–N3": 1.47, "N3–C4": 1.48, "N3–C8": 1.48}, "bader_charge_e": -0.6, "bader_charges_e": {"B1": 0.62, "N3": -1.39, "C4": 0.3, "C8": 0.3}, "work_function_eV": {"clean": 4.84, "with_it": 4.13}, "d_band_centre_of_the_bonded_atoms_when_clean_eV": -0.21, "largest_move_of_a_slab_atom_Å": 0.11, "wavenumbers_cm-1": "67 78 107 192 211 228 232 350 393 432 446 540 829 1005 1041 1073 1118 1126 1239 1264 1379 1405 1409 1427 1432 1446 1885 2897 2900 2967 2968 2984 2995", "poses_and_their_eV_above_it_on_the_structures_mesh": [["B to 3 Mo; H to 1 Mo; N to 1 Mo", 0.0], ["B to 3 Mo; H to 1 Mo; N to 1 Mo", 0.22], ["B to 3 Mo; H to 1 Mo; N to 1 Mo", 0.25]], "structure_Å": "B1 0.00 0.00 1.58; H2 -0.40 -1.17 1.98; N3 0.84 0.88 2.41; C4 1.93 0.27 3.19; H5 2.36 -0.58 2.65; H6 1.55 -0.08 4.17; H7 2.73 1.02 3.37; C8 0.23 1.98 3.19; H9 -0.13 1.60 4.16; H10 0.98 2.77 3.36; H11 -0.62 2.41 2.63; Mo(s) -1.62 1.21 0.02; Mo(s) -0.69 -1.36 0.07; Mo(s) 1.16 1.23 0.10"}, "run_times": ["a search for a fragment's poses with the learned potential PET-MAD (75 atoms): 367 s on 16 vCPUs (AMD EPYC).", "relaxations with a learned potential, and not DFT (75 atoms): 22 s on one shared H100.", "rev-vdW-DF2 relaxation of a slab, 4 runs (64 to 75 atoms): 29 to 152 s each on 16 vCPUs (AMD EPYC).", "rev-vdW-DF2 single point on a slab, with a search for lower electronic states, 3 runs (64 to 75 atoms): 20 to 423 s each on 16 vCPUs (AMD EPYC).", "r²SCAN+rVV10 single point on a slab, with a search for lower electronic states, 2 runs (64 to 75 atoms): 166 to 180 s each on 16 vCPUs (AMD EPYC).", "optB88-vdW single point on a slab, with a search for lower electronic states, 2 runs (64 to 75 atoms): 41 to 66 s each on 16 vCPUs (AMD EPYC).", "RPBE single point on a slab, with a search for lower electronic states, 2 runs (64 to 75 atoms): 45 to 53 s each on 16 vCPUs (AMD EPYC).", "rev-vdW-DF2 force constants of an adsorbate by finite differences in the DFT code, 2 runs (75 atoms): 597 to 653 s each on 16 vCPUs (AMD EPYC)."]}